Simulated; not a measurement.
{"formula": "Li8TaNb7O24", "space_group": "R3", "property": "surface energy and band edges", "of": {"face": "(0 1 -1 2)", "terminations": ["half a plane of O, with 4 O at 0.69 Å, 4 Li at 1.17 Å and 4 Nb at 1.52 Å beneath it as cut", "half a plane of O, with 4 O at 0.98 Å and TaNb3 at 1.22 Å beneath it as cut"]}, "method": {"name": "r²SCAN on a slab", "program": "dft"}, "notes": ["The cut leaves half of one plane on each side, and a face that ends in a whole plane can have very different values.", "The cut breaks 10.4 Li–O (2.05 to 2.26 Å), 9.1 Nb–O (1.88 to 2.14 Å) and 1.3 Ta–O (2.10 Å) bonds per nm², for the two new faces together.", "The slab's two sides differ, so its energy and stress are their means, and any pair of numbers is in the order of the terminations.", "The slab is bare and stoichiometric. A learned potential (PET-OMat) chose its cut.", "The values leave out spin–orbit coupling.", "The remaining notes are on the crystal's structure and ground state.", "In a wide-gap oxide of Ti, V, Nb, Ta, Mo or W, the gap in r²SCAN is typically 0 to 15% below the measured edge of absorption, by our tests."], "caution": "Some of these results are doubtful; see the notes after them.", "structure": {"cell": {"a": 10.274, "c": 13.874}, "sites": [["Li", "3a", 0, 0, 0], ["Li", "3a", 0, 0, 0.4978], ["Li", "9b", 0.0001, 0.4999, 0.4984], ["Li", "9b", 0.1666, 0.8326, 0.3323], ["Ta", "3a", 0, 0, 0.7836], ["Nb", "3a", 0, 0, 0.2802], ["Nb", "9b", 0.0021, 0.5017, 0.281], ["Nb", "9b", 0.1666, 0.8334, 0.1135], ["O", "9b", 0.0222, 0.1717, 0.2171], ["O", "9b", 0.022, 0.3508, 0.7168], ["O", "9b", 0.0225, 0.6721, 0.2174], ["O", "9b", 0.0237, 0.8515, 0.7173], ["O", "9b", 0.1494, 0.4777, 0.217], ["O", "9b", 0.1497, 0.6719, 0.7173], ["O", "9b", 0.1616, 0.0185, 0.8834], ["O", "9b", 0.1615, 0.1445, 0.3839]], "relaxed_in": "r²SCAN", "starting_structure": "an ordered model of a disordered alloy, made by putting other elements into a structure from the Materials Project or the Crystallography Open Database and relaxing it with the learned potential PET-OMat", "slab": {"atoms": 120, "thickness_A": 16.4, "surface_cell": {"a": 7.52, "b": 10.27, "gamma": 90.0}}}, "values": {"mean_surface_energy_J_per_m2": null, "ionisation_energy_eV": null, "electron_affinity_eV": null}, "ground_state": {"method": "r²SCAN", "program": "dft", "energy_above_hull_meV_per_atom": 0, "magnetic_order": "none"}, "notes_on_the_results": {"notes": ["As cut, the slab has an electric field inside, from a polar cut or from charge that passes between its sides, and it wasn't relaxed. Another termination of this face needn't have one. Such a field tilts a slab's levels, and makes its energy depend on its thickness. So its figures are unreliable, and none is given as a value."], "on_the_method": {"known_error": "None applies, since it gives no value."}}, "run_times": {"this_property": ["The learned potential PET-OMat, first guess at the structure, which DFT may not use (40 atoms): 31 s on 4 vCPUs (AMD EPYC).", "The learned potential PET-OMat, screening and relaxations of candidate slabs, 8 runs: from 11 s (at most 128 atoms) to 12 min (at most 200 atoms, 6 faces) on 16 vCPUs, summing to 40 min.", "r²SCAN single point, 24 runs: from 19 s (40 atoms, 48 k-points) to 11 min (120 atoms, 64 k-points, cell with vacuum) on 16 vCPUs (AMD EPYC), summing to 70 min.", "r²SCAN single point, 4 runs (40 atoms): from 33 s to 44 s (both of those: 36 k-points) on 4 vCPUs (AMD EPYC), summing to 2.5 min.", "r²SCAN single point, 2 runs (240 atoms, 32 k-points, cell with vacuum): 11 to 14 min each on 32 vCPUs (AMD EPYC).", "r²SCAN relaxation in a fixed cell, 6 runs (cell with vacuum): from 2.3 min (160 atoms, 4 k-points, 8 steps) to 5.0 min (240 atoms, 4 k-points, 10 steps) on 16 vCPUs (AMD EPYC), summing to 21 min.", "r²SCAN single point with band energies, 3 runs (cell with vacuum): from 3.5 min (160 atoms, 6 k-points, bands at 17 k-points) to 7.5 min (240 atoms, 4 k-points, bands at 14 k-points) on 16 vCPUs (AMD EPYC), summing to 17 min.", "r²SCAN single point with band energies (40 atoms, 3×3×3 k-mesh, bands at 1 k-point): 15 s on 4 vCPUs (AMD EPYC).", "HSE06 single point with band energies (40 atoms, 3×3×3 k-mesh, bands at 3 k-points): 1.9 min on 16 vCPUs (AMD EPYC).", "HSE06 single point, 3 runs (cell with vacuum): from 41 min (120 atoms, 4 k-points) to 72 min (160 atoms, 2 k-points) on 32 vCPUs, summing to 2.7 h.", "Together these used 139 vCPU-hours.", "These runs were for 8 cuts of its faces together."]}}